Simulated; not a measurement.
{"formula": "Rb2MoOBr5", "space_group": "I4mm", "property": "band gap", "method": {"name": "HSE06, without phonons or spin–orbit coupling", "program": "dft", "known_error": "In our one test on a magnet of a 4d or 5d metal HSE06's gap was about 2 eV wider than the measured one, and in 44 magnetic insulators of 3d metals it missed by 0.7 eV on average."}, "notes": ["Whether the gap is direct is judged in the zone of the magnetic cell, which is twice as large as the crystal's primitive cell and folds its bands.", "Excitations within a partly filled d shell can absorb light far below this gap.", "An atomic sphere holds only a third to three quarters of a 4d or 5d ion's spin.", "The remaining notes are on the crystal's structure and ground state.", "r²SCAN+U+rVV10 can choose the wrong magnetic order, or give one to a crystal that really has none.", "A U can give moments to a compound with one d electron that really has none, as it does the metal SrVO₃, and VO₂, whose ions really pair."], "caution": "The crystal's structure or ground state is in some doubt; see the notes after the results.", "structure": {"cell": {"a": 7.427, "c": 9.984}, "sites": [["Rb", "4b", 0, 0.5, 0], ["Mo", "2a", 0, 0, 0.2273], ["O", "2a", 0, 0, 0.0592], ["Br", "2a", 0, 0, 0.4983], ["Br", "8c", 0.2436, 0.2436, 0.2505]], "relaxed_in": "r²SCAN+U+rVV10 (U = 2.7 eV on Mo)", "starting_structure": "a guess, made by putting other elements into another crystal's structure, and relaxing or resizing it with learned potentials"}, "values": {"band_gap_eV": 2.54, "gap_type": "indirect", "least_direct_gap_eV": 2.61, "sizes_of_the_largest_moments_within_atomic_spheres_μB": {"Mo": 0.4}}, "ground_state": {"method": "r²SCAN+U+rVV10", "program": "dft", "energy_above_hull_meV_per_atom": 13, "band_gap_eV": 1.93, "magnetic_order": "antiferromagnetic"}, "notes_on_the_results": {"notes": ["The remaining notes are on the crystal's structure and ground state.", "The gap in r²SCAN+U+rVV10 may be too narrow, but a U on Mo or W can also open a gap in a crystal that is really a metal."]}, "run_times": {"this_property": ["HSE06 single point with band energies (18 atoms, 16 k-points, bands at 3 k-points, spin-polarised): 55 s on 16 vCPUs (AMD EPYC)."]}}